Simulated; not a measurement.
{"property": "formation energy and charge levels of a defect in a 2D semiconductor or insulator", "host": "monolayer GeSe (puckered)", "formula": "GeSe", "defect": "an adatom of O", "symbol": "O_ad", "series": ["Adatoms on monolayer GeSe, with what is put in changing", "Monolayers with O as an adatom, with the host changing"], "method": "Plane-wave PAW DFT in our DFT code, on a free-standing monolayer that repeats only in its plane, with no symmetry and no vibrations. r²SCAN+rVV10 made 113 rough relaxations in a cell of 48 sites at one k-point, from different sites, remade bonds, random moves and net spins, and from the lowest neutral shapes among 120 relaxations in the learned potential PET-MAD and in another. r²SCAN+rVV10 relaxed the lowest few at each charge in the main cell of 100 sites at Γ, and HSE06, which has no dispersion here, relaxed the lowest few of those, and each charge's shape at the next. r²SCAN+rVV10 also tried HSE06's lowest. rev-vdW-DF2 relaxed only r²SCAN+rVV10's lowest, or failing that HSE06's. Each of these three functionals has its own lattice, which is held. Forces were brought under 0.025 eV/Å. The charges from −2 to +2 were tried. The screened hybrid is a single point on HSE06's structure. It is r²SCAN with a share of exact exchange that follows the sheet's calculated screening, from 8% at short range to 100% at long range. Spin–orbit coupling is only in the values that name it, which are single points with any moment along the normal. Each listed charge's lowest state in the main cell was tested by our DFT code's search for lower electronic states. A charged cell is corrected to a lone defect by our own form of the dielectric-slab correction (after Komsa and others, Phys. Rev. X 4, 031044), with r²SCAN+rVV10's static polarisabilities and the far atoms' potentials. VASP 6.6.1 repeated r²SCAN+rVV10's structures as single points.", "lab_check_and_known_error": "This kind missed its lab check for levels, sites and ionisation energies, and passed it for the type of doping. The levels were measured by tunnelling in Mo and W dichalcogenides on substrates, while these sheets are free, and are themselves uncertain by 0.1 to 0.35 eV. With spin–orbit shifts added, HSE06's one-electron levels missed 21 measured depths by 0.30 eV on average (14% of the gap, against a mark of 10%), mostly by being shallower, and ordered 87% of clearly different pairs rightly. Its charge transition levels missed 12 by 0.29 eV (15%), the screened hybrid's by 0.27 (14%), and both ordered only 55% rightly. HSE06 had the measured type of doping in 24 of 26 cases, and the site, shape or spin in 10 of 14, some of them measured on thicker crystals, and two hosts' ionisation energies missed by 3% on average. Before doubtful measurements were set aside those were 25 of 29, 10 of 15 and, for three hosts, 6%. No formation energy was checked against a measurement. In r²SCAN+rVV10, and mostly in Mo and W dichalcogenides, a cell about twice as large moved formation energies and levels by 0.02 eV on average (under 1% of the mean energy or gap), though a shallow carrier's can move by 0.2. In that functional VASP repeated 49 formation energies to 0.02 eV on average (0.7% of their mean size), and 99 levels to under 0.01 eV (0.3% of the gap). In 59 cases from across this kind, a search with three times the starts found an HSE06 state that was over 0.1 eV lower (4% of a typical gap) at 10 of 195 charges, by up to 0.85 eV, though at none in a Mo or W dichalcogenide.", "definitions": "A defect counts as named while its guests stay near their sites and no other atom leaves its own by most of a bond. Other defects of the same atoms, such as swaps, weren't searched in full. Charge transition levels are thermodynamic, between the lowest shapes and spins found at each charge, and include the weakly screened energy of charging a sheet in vacuum. Of the band gaps, only the screened hybrid's and G₀W₀'s have that energy too, so a level just beyond another method's edge (a negative depth) can be inside a free sheet's gap. The screened hybrid's depths can be a few tenths of an eV too large, as its gap is mostly wider than G₀W₀'s and lacks spin–orbit coupling. A substrate or a dielectric would narrow the gap, and make donors and acceptors shallower. A carrier spreads over the cell if its mean weight on the outer half of the atoms is over 60% of that on all. A charge that is only such a carrier isn't counted, and a method that doesn't hold a charge has no value for its levels. A defect that is positive at mid-gap acts as a donor, and one that is negative as an acceptor, while a neutral one may still be a deep trap. There two charges are given where a level lies within 0.1 eV, and a neutral defect's spread carrier counts as given up. The screening length is 2π times the in-plane polarisability. One-electron levels are Kohn–Sham eigenvalues above that method's valence band, aligned by the far atoms with no charge correction. They're among the ten bands on either side of the last filled one, less those that spread over the cell. Without spin or spin–orbit coupling each holds two electrons. HSE06's solid reservoirs have r²SCAN+rVV10's cells, which are scaled to its own minimum unless they hold layers, chains or molecules. In a limit that is rich in one of the host's elements, the monolayer sets the other's, and no further compound is considered. A method in which the monolayer is unstable against its elements has no such limits. Heights count from the bent sheet, and nearest atoms are in Å from the defect's middle, with z along the normal. Moments are Hirshfeld's. A small v is a vacancy.", "notes": ["In HSE06 and r²SCAN+rVV10 neutral O_ad is metastable, since the same atoms are lower as another defect, which is described at the end. No barrier between them was calculated, and no other neutral value is of that form.", "O_ad(+2) bends or strains the whole cell, so its energy depends on the cell's size.", "O_ad(+2) fits the model of its charge poorly, so its correction is less sure.", "O_ad(-1) is counted, in r²SCAN+rVV10 and the runs that start from it, with another shape. There: One Se lies 0.68 Å beyond the sheet's outer plane of atoms, bridging two atoms, with 3 Ge at 2.45, 2.50 and 2.86 Å. One O lies 1.28 Å from the sheet's middle plane, bridging two atoms, with 2 Ge at 1.82 Å. A site of Se is empty, and around it Ge–Ge is 3.33, 3.61 and 3.78 Å, against 3.77 and 3.95 Å in the perfect sheet. The sheet bends by 0.4 Å across the cell.", "O_ad(-2) bends or strains the whole cell, so its energy depends on the cell's size.", "O_ad(-2) fits the model of its charge poorly, so its correction is less sure.", "At the charge +1, HSE06 didn't hold a further hole at the defect.", "At the charge -1 the atoms ended as another defect than HSE06's, or didn't settle, in rev-vdW-DF2, so those values are left out.", "In the screened hybrid the charge +2 is stable over less than 0.15 eV, which is within the method's error."], "host_values": {"lattice_constants_Å": {"HSE06": [3.798, 4.605], "r²SCAN+rVV10": [3.765, 4.633], "rev-vdW-DF2": [3.96, 4.285]}, "bonds_in_HSE06_Å": {"Ge–Se": [2.52, 2.57]}, "band_gap_eV": {"HSE06": 1.91, "screened hybrid": 2.65, "r²SCAN+rVV10": 1.61, "rev-vdW-DF2": 1.19, "r²SCAN+rVV10 with spin–orbit coupling": 1.57, "G₀W₀ from r²SCAN, on HSE06's structure": 2.65}, "valence_band_from_the_vacuum_eV": {"HSE06": -5.12, "screened hybrid": -5.51, "r²SCAN+rVV10": -4.99, "rev-vdW-DF2": -4.71, "r²SCAN+rVV10 with spin–orbit coupling": -4.97}, "static_screening_length_in_r²SCAN+rVV10_Å": 46.0, "carriers_trapped_by_the_perfect_sheet": {"about": "In the same cells and methods, the sheet with no defect was searched for a pair of holes or of electrons that traps itself, from joined atoms and broken bonds, and in HSE06 for a single carrier, from a few distortions. A positive depth means that they are lower trapped than in the band, and a negative one that the state is metastable. No barrier to trapping was calculated, and none of this was checked against a measurement.", "states": [{"carriers": "an electron", "structure_in_HSE06": "No bond is made or broken. The largest moment is 0.23 μB, on Ge.", "transition": "(0/-1)", "below_the_conduction_band_eV": {"HSE06": -0.34, "screened hybrid": 0.04}}, {"carriers": "two electrons", "structure_in_HSE06": "Of the host's atoms, these have drawn together: Ge–Ge from 3.94 to 2.61 Å, Ge–Se from 3.45 to 2.61 Å and Ge–Se from 3.45 to 2.74 Å. Of the host's atoms, these have drawn apart: Ge–Se from 2.57 to 3.12 Å, Ge–Se from 2.57 to 3.16 Å and Ge–Se from 2.57 to 3.47 Å. The sheet bends by 0.3 Å across the cell.", "transition": "(0/-2)", "below_the_conduction_band_eV": {"HSE06": -0.17, "screened hybrid": 0.22, "r²SCAN+rVV10": -0.33}}]}, "formation_energy_eV_per_formula_unit": {"HSE06": -0.36, "r²SCAN+rVV10": -0.17, "rev-vdW-DF2": -0.29}}, "formation_energy_when_neutral_eV": {"caution": "Some of these results are doubtful; see the notes after them.", "from O₂ gas": {"HSE06": -1.16, "r²SCAN+rVV10": -1.32, "rev-vdW-DF2": -0.95, "r²SCAN+rVV10 in VASP": -1.31}, "notes_on_the_results": {"caution": ["In HSE06 the neutral adatom has moved one of the sheet's atoms 1.3 Å off its site, so this isn't a plain adatom's value. At the charge 0 the same atoms were 0.4 eV lower as another defect, in HSE06, which isn't counted."]}}, "energy_released_as_the_free_neutral_atom_joins_the_sheet_eV": {"HSE06": 3.88, "r²SCAN+rVV10": 4.15, "rev-vdW-DF2": 4.03}, "charge_with_the_Fermi_level_at_mid_gap": {"HSE06": "0", "screened hybrid": "0"}, "charges_stable_within_the_gap": {"HSE06": [0, -2], "screened hybrid": [2, 0, -2]}, "charge_transition_levels": [{"transition": "(+2/0)", "caution": "Some of these results are doubtful; see the notes after them.", "from_the_vacuum_eV": {"HSE06": -5.37, "screened hybrid": -5.49, "r²SCAN+rVV10": -5.49, "r²SCAN+rVV10 with spin–orbit coupling": -5.48, "r²SCAN+rVV10 in VASP": -5.49}, "above_the_valence_band_eV": {"HSE06": -0.25, "screened hybrid": 0.03, "r²SCAN+rVV10": -0.5, "r²SCAN+rVV10 with spin–orbit coupling": -0.51}, "below_the_conduction_band_eV": {"HSE06": 2.16, "screened hybrid": 2.63, "r²SCAN+rVV10": 2.11, "r²SCAN+rVV10 with spin–orbit coupling": 2.08}, "notes_on_the_results": {"caution": ["In HSE06 the neutral adatom has moved one of the sheet's atoms 1.3 Å off its site, so this isn't a plain adatom's value. At the charge +2 the carrier is lower when spread over the cell in r²SCAN+rVV10, where a higher state that holds it is counted. At the charge 0 the same atoms were 0.4 eV lower as another defect, in HSE06, which isn't counted. In the screened hybrid the two carriers come together (negative U), as no stable state was found at the charge +1."]}}, {"transition": "(0/-1)", "caution": "Some of these results are doubtful; see the notes after them.", "from_the_vacuum_eV": {"HSE06": -3.66, "screened hybrid": -3.75, "r²SCAN+rVV10": -3.79, "r²SCAN+rVV10 with spin–orbit coupling": -3.79, "r²SCAN+rVV10 in VASP": -3.8}, "above_the_valence_band_eV": {"HSE06": 1.45, "screened hybrid": 1.77, "r²SCAN+rVV10": 1.2, "r²SCAN+rVV10 with spin–orbit coupling": 1.18}, "below_the_conduction_band_eV": {"HSE06": 0.46, "screened hybrid": 0.89, "r²SCAN+rVV10": 0.41, "r²SCAN+rVV10 with spin–orbit coupling": 0.39}, "notes_on_the_results": {"caution": ["In HSE06 the neutral adatom has moved one of the sheet's atoms 1.3 Å off its site, so this isn't a plain adatom's value. At the charge -1, r²SCAN+rVV10 has another shape or spin than HSE06, and rev-vdW-DF2 starts from that. At the charge 0 the same atoms were 0.4 eV lower as another defect, in HSE06, which isn't counted. In HSE06 the charge -1 is never the lowest (negative U)."]}}, {"transition": "(-1/-2)", "from_the_vacuum_eV": {"HSE06": -3.92, "screened hybrid": -3.96, "r²SCAN+rVV10": -3.88, "r²SCAN+rVV10 with spin–orbit coupling": -3.88, "r²SCAN+rVV10 in VASP": -3.88}, "above_the_valence_band_eV": {"HSE06": 1.19, "screened hybrid": 1.56, "r²SCAN+rVV10": 1.11, "r²SCAN+rVV10 with spin–orbit coupling": 1.09}, "below_the_conduction_band_eV": {"HSE06": 0.71, "screened hybrid": 1.1, "r²SCAN+rVV10": 0.5, "r²SCAN+rVV10 with spin–orbit coupling": 0.48}, "notes_on_the_results": {"caution": ["At the charge -1, r²SCAN+rVV10 has another shape or spin than HSE06, and rev-vdW-DF2 starts from that. In HSE06 the charge -1 is never the lowest (negative U)."]}}, {"transition": "(0/-2)", "caution": "Some of these results are doubtful; see the notes after them.", "from_the_vacuum_eV": {"HSE06": -3.79, "screened hybrid": -3.85, "r²SCAN+rVV10": -3.83, "rev-vdW-DF2": -3.88, "r²SCAN+rVV10 with spin–orbit coupling": -3.83, "r²SCAN+rVV10 in VASP": -3.84}, "above_the_valence_band_eV": {"HSE06": 1.32, "screened hybrid": 1.66, "r²SCAN+rVV10": 1.15, "rev-vdW-DF2": 0.83, "r²SCAN+rVV10 with spin–orbit coupling": 1.13}, "below_the_conduction_band_eV": {"HSE06": 0.59, "screened hybrid": 0.99, "r²SCAN+rVV10": 0.45, "rev-vdW-DF2": 0.36, "r²SCAN+rVV10 with spin–orbit coupling": 0.43}, "notes_on_the_results": {"caution": ["In HSE06 the neutral adatom has moved one of the sheet's atoms 1.3 Å off its site, so this level may join two forms. At the charge 0 the same atoms were 0.4 eV lower as another defect, in HSE06, which isn't counted."]}}], "agreement_of_the_methods": "HSE06, r²SCAN+rVV10 and rev-vdW-DF2 agree on the sign of the formation energy from the elements, and span 0.37 eV, or 28% of the largest. HSE06 and screened hybrid agree on its charge at mid-gap. From the vacuum, the 3 functionals' (+2/0) levels span 0.12 eV, or 6% of HSE06's gap. From the vacuum, the 3 functionals' (0/-1) levels span 0.13 eV, or 7% of HSE06's gap. From the vacuum, the 3 functionals' (-1/-2) levels span 0.08 eV, or 4% of HSE06's gap. From the vacuum, the 4 functionals' (0/-2) levels span 0.09 eV, or 5% of HSE06's gap.", "states": [{"charge": 2, "method": "HSE06", "net_spin_μB": 0, "structure": "One Ge lies 0.97 Å beyond the sheet's outer plane of atoms, with 1 O at 1.82 Å and 2 Se at 2.65 and 2.78 Å. One Se lies 0.36 Å outwards and 1.21 Å sideways from a site of Se, with 3 Ge at 2.41, 2.62 and 2.71 Å. One O lies 0.80 Å beyond the sheet's outer plane of atoms, bridging two atoms, with 2 Ge at 1.75 and 1.82 Å. A site of Ge is empty, and around it Se–Se is 3.47 Å, against 3.79 Å in the perfect sheet. Those two sites are 2.57 Å apart. The sheet bends by 0.6 Å across the cell.", "Bader_charges_e": ["Ge +1.11", "Se -0.60", "O -1.27"], "one_electron_levels_in_the_gap_eV": {"HSE06": ["1.34: empty, 59% on Se, 41% on Ge"], "r²SCAN+rVV10 with spin–orbit coupling": ["0.82 (×2): empty", "1.44 (×2): empty"]}, "charge_correction_eV": 2.29, "nearest_atoms": ["Ge -1.34 1.63 2.58", "Se 2.51 -2.17 1.54", "O -3.05 1.07 2.31", "Se -0.11 1.15 0.14", "Ge -3.55 -0.02 1.03", "Ge 1.81 -1.71 -0.95", "Ge 3.83 0.19 1.64", "Ge 3.62 -4.06 0.55", "Se -1.90 3.90 1.34", "Se -1.86 -1.67 1.15", "Ge -0.08 -4.13 1.15", "Se 3.63 1.05 -0.69", "Ge 1.68 2.79 -0.63", "Se -3.66 1.19 -1.02", "Se 5.89 -1.18 1.25", "Ge -1.63 2.80 -0.97", "Se -5.63 -1.14 1.31", "Se 3.81 -3.22 -1.65", "Se 1.95 -5.75 0.94", "Se 1.93 3.73 1.66", "Se -5.66 3.54 1.38"]}, {"charge": 0, "method": "HSE06", "net_spin_μB": 0, "structure": "One Ge lies 0.68 Å outwards and 1.10 Å sideways from a site of Ge, with 1 O at 1.87 Å and 2 Se at 2.70 Å. From it, that site's other neighbours are 1 Se at 3.82 Å. One O lies 0.75 Å beyond the sheet's outer plane of atoms, bridging two atoms, with 2 Ge at 1.75 and 1.87 Å. The sheet bends by 0.3 Å across the cell.", "Bader_charges_e": ["Ge +1.05", "O -1.26"], "one_electron_levels_in_the_gap_eV": {"HSE06": ["1.84: empty, 58% on Ge, 42% on Se"], "r²SCAN+rVV10 with spin–orbit coupling": ["1.45 (×2): empty"]}, "nearest_atoms": ["Ge 0.26 -0.02 2.15", "O -1.59 0.25 2.15", "Ge -2.34 -0.78 0.95", "Se 1.14 0.36 -0.36", "Se -0.59 -2.38 1.14", "Se 3.24 -2.30 1.42", "Se -0.55 2.98 1.36", "Se -2.43 0.41 -1.11", "Ge 3.07 1.97 -0.84", "Se 3.20 2.82 1.51", "Se -4.39 -1.91 1.33", "Ge 5.01 -0.55 1.63", "Ge -0.46 2.15 -1.03", "Se -4.34 2.70 1.32", "Ge 3.25 -2.53 -1.03"], "next_states_found": [{"higher_by_eV": {"HSE06": 0.13}, "net_spin_μB": 0, "structure": "One Ge lies 0.63 Å outwards and 1.34 Å sideways from a site of Ge, with 1 O at 1.80 Å and 2 Se at 2.64 and 2.72 Å. From it, that site's other neighbours are 1 Se at 4.37 Å. One Se lies 0.32 Å beyond the sheet's outer plane of atoms, bridging two atoms, with 2 Ge at 2.34 and 2.53 Å. One Ge lies 0.87 Å inwards and 0.79 Å sideways from a site of Ge, with 1 O at 1.77 Å, 2 Se at 2.45 Å and 1 Ge at 2.56 Å. One O lies 0.49 Å outwards and 1.03 Å sideways from a site of Ge, with 2 Ge at 1.77 and 1.80 Å. A site of Se is empty. Of the host's atoms, these have drawn together: Ge–Se from 3.45 to 2.73 Å. Of the host's atoms, these have drawn apart: Ge–Se from 2.57 to 3.08 Å. The sheet bends by 0.4 Å across the cell."}, {"higher_by_eV": {"HSE06": 0.29}, "net_spin_μB": 0, "structure": "One O lies 1.14 Å beyond the sheet's outer plane of atoms, in line with a site of Se on the sheet's far side along the normal, with 1 Ge at 1.65 Å."}]}, {"charge": -1, "method": "HSE06", "net_spin_μB": 1, "structure": "One Ge lies 0.49 Å outwards and 1.08 Å sideways from a site of Ge, with 1 O at 1.82 Å and 2 Se at 2.66 and 2.72 Å. From it, that site's other neighbours are 1 Se at 3.82 Å. One Se lies 0.31 Å outwards and 1.01 Å sideways from a site of Se, with 3 Ge at 2.49, 2.60 and 2.72 Å. One Ge lies 1.09 Å inwards and 0.71 Å sideways from a site of Ge, with 1 O at 1.77 Å, 2 Se at 2.45 Å and 1 Ge at 2.59 Å. One O lies 0.26 Å outwards and 0.95 Å sideways from a site of Ge, with 2 Ge at 1.77 and 1.82 Å. Of the host's atoms, these have drawn apart: Ge–Se from 2.57 to 3.06 Å. The sheet bends by 0.2 Å across the cell.", "largest_moments_μB": ["Se 0.21", "Ge 0.19", "Se 0.19", "Se 0.05"], "Bader_charges_e": ["Ge +1.05", "Se -0.69", "Ge +1.06", "O -1.28"], "one_electron_levels_in_the_gap_eV": {"HSE06": ["0.25: up, filled, 61% on Se, 39% on Ge", "0.95: down, empty, 60% on Se, 39% on Ge"], "r²SCAN+rVV10 with spin–orbit coupling": ["0.33: filled", "0.89: empty"]}, "charge_correction_eV": 0.57, "nearest_atoms": ["Ge 0.74 0.61 1.80", "Se 0.26 -2.04 1.42", "Ge -1.77 -0.03 0.12", "O -1.04 0.81 1.51", "Se 1.55 1.09 -0.69", "Ge -0.17 -1.71 -1.02", "Se -2.09 1.70 -1.58", "Se -3.90 -0.98 0.89", "Ge 1.86 -4.01 0.86", "Se 3.80 -1.56 1.08", "Ge -2.04 -4.00 1.22", "Se -0.11 3.76 1.16", "Ge -3.94 -1.83 -1.52", "Se 3.64 3.54 1.30", "Ge 3.49 2.72 -1.06", "Se -3.91 3.63 1.11", "Se -0.08 -5.68 1.11", "Ge 5.52 0.23 1.35", "Se -2.04 -3.50 -1.25", "Ge 0.06 3.07 -1.28", "Ge -5.78 0.79 1.08", "Se 2.02 -3.79 -1.54"], "next_states_found": [{"higher_by_eV": {"HSE06": 0.03}, "net_spin_μB": 1, "structure": "One Se lies 0.71 Å beyond the sheet's outer plane of atoms, bridging two atoms, with 3 Ge at 2.45, 2.50 and 2.86 Å. One O lies 1.26 Å from the sheet's middle plane, bridging two atoms, with 2 Ge at 1.82 Å. A site of Se is empty, and around it Ge–Ge is 3.31, 3.59 and 3.80 Å, against 3.80 and 3.94 Å in the perfect sheet. The sheet bends by 0.4 Å across the cell."}, {"higher_by_eV": {"HSE06": 0.06}, "net_spin_μB": 1, "structure": "One Ge lies 0.56 Å outwards and 1.12 Å sideways from a site of Ge, with 1 O at 1.83 Å and 2 Se at 2.68 Å. From it, that site's other neighbours are 1 Se at 3.83 Å. One Ge lies 0.83 Å inwards and 0.76 Å sideways from a site of Ge, with 1 O at 1.77 Å and 3 Se at 2.46, 2.52 and 2.71 Å. One O lies 0.39 Å outwards and 0.95 Å sideways from a site of Ge, with 2 Ge at 1.77 and 1.83 Å. Those two sites are 3.80 Å apart, in one plane of atoms. The sheet bends by 0.3 Å across the cell."}]}, {"charge": -2, "method": "HSE06", "net_spin_μB": 0, "structure": "One O lies 0.99 Å beyond the sheet's outer plane of atoms, bridging two atoms, with 2 Ge at 1.81 Å. Of the host's atoms, these have drawn apart: Ge–Se from 2.57 to 3.31 Å (×2). The sheet bends by 0.9 Å across the cell.", "Bader_charges_e": ["O -1.31"], "one_electron_levels_in_the_gap_eV": {"HSE06": [], "r²SCAN+rVV10 with spin–orbit coupling": []}, "charge_correction_eV": 2.33, "nearest_atoms": ["O 0.00 0.00 3.07", "Ge 1.55 -0.80 2.62", "Ge -1.56 -0.80 2.62", "Se 0.00 2.75 1.77", "Se 0.00 -2.86 1.93", "Se 1.81 -0.07 0.07", "Se -1.82 -0.07 0.07", "Ge 0.00 1.58 -0.49"], "next_states_found": [{"higher_by_eV": {"HSE06": 0.09}, "net_spin_μB": 0, "structure": "One Ge lies 0.42 Å outwards and 1.17 Å sideways from a site of Ge, with 1 O at 1.82 Å and 2 Se at 2.65 and 2.68 Å. From it, that site's other neighbours are 1 Se at 3.84 Å. One Ge lies 1.23 Å inwards and 0.65 Å sideways from a site of Ge, with 1 O at 1.78 Å, 2 Se at 2.44 and 2.47 Å and 1 Ge at 2.58 Å. From it, that site's other neighbours are 1 Se at 3.13 Å. One O lies 0.13 Å outwards and 0.90 Å sideways from a site of Ge, with 2 Ge at 1.78 and 1.82 Å. Those two sites are 3.80 Å apart, in one plane of atoms. Of the host's atoms, these have drawn together: Ge–Se from 3.45 to 2.60 Å. Of the host's atoms, these have drawn apart: Ge–Se from 2.57 to 3.03 Å and Ge–Se from 2.57 to 3.09 Å. The sheet bends by 0.3 Å across the cell."}]}], "lowest_neutral_shapes_of_the_search": [{"method": "r²SCAN+rVV10, roughly, in the small cell", "above_the_lowest_eV": 0.0, "net_spin_μB": 0, "structure": "One Se lies 0.61 Å beyond the sheet's outer plane of atoms, bridging two atoms, with 2 Ge at 2.31 and 2.55 Å. One O lies 1.21 Å sideways from a site of Se, with 2 Ge at 1.84 Å. From it, that site's other neighbours are 1 Ge at 2.52 Å. Around a taken site of Se, Ge–Ge has closed from 3.77 to 3.29 Å."}, {"method": "r²SCAN+rVV10, roughly, in the small cell", "above_the_lowest_eV": 0.15, "net_spin_μB": 0, "structure": "One Ge lies 0.57 Å outwards and 1.05 Å sideways from a site of Ge, with 1 O at 1.89 Å and 2 Se at 2.68 and 2.71 Å. From it, that site's other neighbours are 1 Se at 3.69 Å. One O lies 0.70 Å beyond the sheet's outer plane of atoms, bridging two atoms, with 2 Ge at 1.75 and 1.89 Å. The sheet bends by 0.1 Å across the cell."}, {"method": "r²SCAN+rVV10, roughly, in the small cell", "above_the_lowest_eV": 0.27, "net_spin_μB": 0, "structure": "One O lies 1.08 Å beyond the sheet's outer plane of atoms, in line with a site of Se on the sheet's far side along the normal, with 1 Ge at 1.65 Å."}, {"method": "r²SCAN+rVV10, roughly, in the small cell", "above_the_lowest_eV": 0.82, "net_spin_μB": 0, "structure": "One O lies 0.72 Å beyond the sheet's outer plane of atoms, bridging two atoms, with 1 Se at 1.80 Å and 1 Ge at 1.82 Å. Of the host's atoms, these have drawn apart: Ge–Se from 2.56 to 3.36 Å."}], "the_same_neutral_atoms_as_another_defect": {"lower_by_eV": {"HSE06": 0.4, "r²SCAN+rVV10": 0.44}, "method": "HSE06", "net_spin_μB": 0, "structure": "One Se lies 1.36 Å outwards and 1.31 Å sideways from a site of Se, with 2 Ge at 2.29 and 2.54 Å. From it, that site's other neighbours are 1 Ge at 4.96 Å. One Ge lies 0.61 Å inwards and 1.02 Å sideways from a site of Ge, with 1 O at 1.75 Å and 3 Se at 2.29, 2.41 and 2.45 Å. One O lies 1.22 Å inwards and 0.55 Å sideways from a site of Se, with 2 Ge at 1.75 and 1.82 Å. Those two sites are 2.58 Å apart. The sheet bends by 0.5 Å across the cell."}, "run_times": ["r²SCAN+rVV10 single point in our DFT code (48 atoms): 20 s on 4 vCPUs (AMD EPYC).", "r²SCAN+rVV10 rough relaxations of the search, up to eight in turn, in our DFT code, 18 runs (49 atoms): 260 to 3,740 s each on 4 vCPUs (AMD EPYC, Intel Xeon).", "relaxations with a learned potential, and not DFT (49 atoms): 3 s on one shared H100.", "relaxations with the learned potential PET-MAD, and not DFT (49 atoms): 153 s on 16 vCPUs (AMD EPYC).", "r²SCAN+rVV10 single point in our DFT code, 6 runs (100 to 101 atoms): 54 to 167 s each on 16 vCPUs (AMD EPYC, Intel Xeon).", "r²SCAN+rVV10 relaxation in our DFT code, 14 runs (101 atoms): 128 to 929 s each on 16 vCPUs (AMD EPYC, Intel Xeon).", "HSE06 single point in our DFT code (100 atoms): 16 s on one H200.", "HSE06 relaxation in our DFT code, 3 runs (101 atoms): 340 to 1,286 s each on 16 vCPUs (AMD EPYC, Intel Xeon).", "HSE06 relaxation in our DFT code, 13 runs (101 atoms): 14 to 31 s each on one H200.", "r²SCAN+rVV10 search for a lower electronic state in our DFT code, 5 runs (101 atoms): 155 to 304 s each on 16 vCPUs (AMD EPYC, Intel Xeon).", "HSE06 search for a lower electronic state in our DFT code, 4 runs (101 atoms): 40 to 48 s each on one H200.", "HSE06 relaxation in our DFT code, 2 runs (101 atoms): 21 to 35 s each on one H100.", "HSE06 search for a lower electronic state in our DFT code, 3 runs (101 atoms): 1,062 to 1,708 s each on 32 vCPUs (AMD EPYC, AMD EPYC 9755, Intel Xeon).", "screened hybrid single point in our DFT code (100 atoms): 41 s on one H200.", "screened hybrid single point with a search for a lower electronic state in our DFT code (101 atoms): 3,334 s on 32 vCPUs (Intel Xeon).", "rev-vdW-DF2 single point in our DFT code (100 atoms): 39 s on 16 vCPUs (AMD EPYC).", "rev-vdW-DF2 relaxation with a search for a lower electronic state in our DFT code, 4 runs (101 atoms): 96 to 674 s each on 16 vCPUs (AMD EPYC, Intel Xeon).", "r²SCAN+rVV10 spin–orbit single point in our DFT code (100 atoms): 13 s on one H200.", "r²SCAN+rVV10 spin–orbit single point with a search for a lower electronic state in our DFT code (101 atoms): 228 s on 32 vCPUs (Intel Xeon).", "screened hybrid single point with a search for a lower electronic state in our DFT code, 3 runs (101 atoms): 61 to 130 s each on one H200.", "r²SCAN+rVV10 spin–orbit single point with a search for a lower electronic state in our DFT code, 3 runs (101 atoms): 13 to 35 s each on one H200.", "r²SCAN+rVV10 search for a lower electronic state in our DFT code, in which at least one calculation stopped for want of memory (101 atoms): 134 s on 16 vCPUs (AMD EPYC).", "r²SCAN+rVV10 search for a lower electronic state in our DFT code (101 atoms): 16 s on one H200."]}